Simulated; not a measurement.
{"material": "amorphous Zr₉₁La₉ oxide", "family": "amorphous high-κ oxides", "design": {"base": "Zr", "second": "La", "second_percent": 9, "third": null, "third_percent": 0, "fourth": null, "fourth_percent": 0, "nitrogen": 0}, "nominal_atomic_percent": {"La": 3.05, "O": 66.16, "Zr": 30.8}, "method": "One cell of this glass, which learned potentials quenched from the melt and DFT then relaxed. One cell's values scatter about the glass's. Springs kept the hot anions from pairing. So fast a quench leaves more disorder than a real glass has, and the composition may really crystallise or unmix. VASP then calculated the cells in r²SCAN+rVV10 at one k-point, without spin. A cell counts as relaxed if no force is over 0.15 eV/Å. A learned potential proposes how the ions follow a strain or a field, and directions in which it slides are pinned. That can leave one cell's modulus a fifth too high. The moduli are Voigt's averages, an upper bound. Neighbours are counted within 1.32 times the cation's usual distance to its three nearest anions, and their means are over the cations. The mean bond length averages each kind of bond's median. The formation energy is from the elements' crystals and molecules, whose runs had their own cutoff and k-meshes, with no correction. The electrons' responses are plain r²SCAN's. The spectrum is of independent electrons on a finer mesh, with the empty bands raised by HSE06's shift. Tauc's line is fitted where α is 30,000 to 200,000 per cm, and no gap is given where it ends well below the cells' lowest transitions. The index is at 633 nm, from ε∞ in a finite field, with that spectrum's dispersion.", "check_against_measurements": {"summary": "Against measurements on dense films and bulk glasses of oxides and oxynitrides, this method's mean error, and its root-mean-square error in a change, were: density 1% low and 5% (45 cases); Young's modulus 18% low and 21% (29 cases); index 1% high and 3% (34 cases); dielectric constant κ 3% low and 37% (76 cases); Tauc gap 13% low and 23% (31 cases, and 1 with no value). Over amorphous materials of all sorts, they were 1% high and 2% for 50 bond lengths, and 1% high and 13% for 53 coordination numbers. No formation energy or thermal conductivity was compared.", "properties": {"density": {"bar": "met", "least_change_taken_as_resolved": "12%"}, "Young's modulus": {"bar": "missed, with an error in a change of 21% (23% among films), against a bar of 11% and 64% for predicting no change", "least_change_taken_as_resolved": "26%"}, "refractive index": {"bar": "missed, with an error in a change of 4.1% among films, against a bar of 3.5% and 19% for predicting no change", "least_change_taken_as_resolved": "7%"}, "dielectric constant κ": {"bar": "missed, with an error in a change of 37% (45% among films), against a bar of 15% and 90% for predicting no change", "least_change_taken_as_resolved": "57%"}, "Tauc gap": {"bar": "missed, with an error in a change of 23%, against a bar of 9% and 39% for predicting no change", "least_change_taken_as_resolved": "26%"}, "mean bond length": {"bar": "missed, with an error in a change of 2.7% among films, against a bar of 2% and 22% for predicting no change", "least_change_taken_as_resolved": "4%"}, "mean coordination number": {"bar": "missed, with an error in a change of 13% (15% among films), against a bar of 10% and 69% for predicting no change", "least_change_taken_as_resolved": "17%"}}}, "known_limit": "In the comparison with measurements, five of nine films with much La or Zr had a calculated κ of 1.6 to 1.8 times the measured one, though two of LaLuO₃ had a third too little. So a rise in κ that comes from adding either may not be real.", "atoms_in_the_cell": {"La": 2, "O": 65, "Zr": 31}, "density_g_per_cm3": 5.592, "youngs_modulus_gpa": 139.186, "mean_coordination": 6.697, "mean_bond_length_angstrom": 2.174, "formation_energy_ev_per_atom": -3.678, "bulk_modulus_gpa": 144.503, "shear_modulus_gpa": 51.956, "failures": [], "structure_from_the_learned_potential": {"cubic_cell_side_angstrom": 10.735, "positions_angstrom": {"La": [[8.296, 3.462, 8.007], [9.725, 0.522, 5.838]], "O": [[4.283, 10.006, 7.269], [10.47, 7.802, 2.349], [3.692, 7.4, 7.407], [7.823, 9.511, 10.431], [4.883, 3.725, 0.208], [3.013, 9.055, 1.994], [10.27, 4.66, 7.12], [1.609, 9.41, 7.651], [5.579, 2.586, 2.772], [3.3, 5.023, 8.606], [4.648, 1.242, 0.486], [1.254, 6.504, 8.095], [9.425, 5.987, 0.717], [1.069, 3.812, 5.244], [2.215, 8.65, 10.18], [7.944, 7.644, 3.104], [0.578, 9.202, 4.69], [3.617, 1.097, 5.295], [1.965, 0.509, 9.515], [8.552, 6.253, 5.311], [7.645, 1.034, 7.274], [5.753, 9.276, 2.219], [5.882, 10.001, 5.188], [1.89, 2.749, 8.175], [10.683, 2.483, 1.066], [1.298, 0.736, 5.981], [9.622, 9.673, 8.048], [5.829, 4.088, 8.287], [7.387, 1.816, 9.805], [2.805, 0.949, 2.363], [2.629, 5.921, 5.694], [8.412, 9.087, 5.253], [3.684, 3.733, 6.578], [0.252, 0.795, 3.566], [4.449, 1.551, 8.078], [2.534, 6.718, 2.685], [10.335, 8.093, 10.386], [8.785, 2.933, 5.498], [10.045, 0.47, 10.273], [5.645, 4.703, 5.16], [6.917, 9.293, 7.928], [5.768, 5.868, 2.299], [0.413, 6.409, 4.76], [0.92, 10.064, 1.039], [9.931, 1.795, 8.194], [5.238, 7.492, 4.205], [2.426, 2.921, 10.698], [1.48, 6.224, 10.672], [6.31, 6.959, 6.431], [0.009, 4.572, 2.985], [10.109, 4.047, 9.839], [3.197, 3.773, 3.302], [8.765, 9.893, 2.134], [7.994, 0.705, 4.108], [2.98, 8.93, 5.105], [8.159, 4.472, 3.383], [8.619, 6.581, 8.599], [7.427, 4.2, 0.478], [7.004, 7.252, 0.377], [8.24, 2.166, 1.926], [4.622, 9.452, 10.215], [10.244, 7.797, 6.522], [6.067, 2.178, 5.462], [5.391, 6.618, 9.116], [4.106, 6.754, 0.496]], "Zr": [[9.396, 4.107, 1.457], [5.886, 5.571, 0.266], [1.404, 7.815, 1.266], [10.191, 0.583, 1.775], [4.95, 5.447, 7.134], [3.872, 3.145, 9.101], [1.839, 5.249, 3.819], [0.485, 2.261, 9.767], [4.752, 8.473, 5.992], [7.174, 9.632, 3.572], [3.099, 6.936, 9.397], [2.653, 0.502, 7.435], [5.788, 0.61, 6.713], [8.346, 7.841, 7.066], [10.388, 6.071, 9.529], [9.841, 4.584, 4.993], [4.526, 7.677, 2.319], [6.535, 2.353, 0.74], [3.545, 2.646, 1.615], [6.759, 6.072, 4.177], [7.391, 2.565, 3.904], [1.627, 4.54, 7.051], [4.299, 2.962, 4.876], [6.185, 8.5, 9.667], [8.355, 0.167, 9.022], [2.036, 10.704, 4.218], [3.172, 10.433, 0.506], [8.743, 8.052, 1.069], [0.515, 9.655, 9.411], [9.81, 7.871, 4.301], [1.532, 7.795, 6.261]]}}, "structure_relaxed_by_dft": {"cubic_cell_side_angstrom": 10.717, "positions_angstrom": {"La": [[8.288, 3.431, 7.98], [9.694, 0.471, 5.823]], "O": [[4.234, 10.022, 7.211], [10.49, 7.725, 2.355], [3.654, 7.423, 7.368], [7.795, 9.507, 10.481], [4.852, 3.734, 0.207], [3.004, 9.09, 2.002], [10.275, 4.614, 7.087], [1.57, 9.415, 7.614], [5.572, 2.589, 2.793], [3.279, 5.045, 8.592], [4.66, 1.254, 0.525], [1.246, 6.503, 8.065], [9.458, 5.942, 0.712], [1.107, 3.791, 5.211], [2.201, 8.666, 10.156], [7.972, 7.546, 3.07], [0.594, 9.183, 4.673], [3.621, 1.138, 5.289], [1.917, 0.514, 9.497], [8.551, 6.199, 5.325], [7.612, 0.996, 7.267], [5.777, 9.237, 2.057], [5.853, 10.063, 5.182], [1.878, 2.739, 8.145], [10.662, 2.463, 1.068], [1.293, 0.737, 5.936], [9.542, 9.587, 8.065], [5.838, 4.096, 8.28], [7.387, 1.836, 9.786], [2.787, 0.975, 2.365], [2.662, 5.898, 5.657], [8.35, 9.012, 5.255], [3.701, 3.711, 6.622], [0.245, 0.775, 3.543], [4.425, 1.548, 8.096], [2.558, 6.718, 2.672], [10.327, 8.051, 10.361], [8.802, 2.873, 5.47], [9.995, 0.451, 10.273], [5.566, 4.769, 5.141], [6.846, 9.226, 7.989], [5.695, 5.882, 2.332], [0.425, 6.386, 4.775], [0.885, 10.032, 1.047], [9.914, 1.724, 8.173], [5.516, 7.713, 4.165], [2.416, 2.895, 10.669], [1.535, 6.224, 10.656], [6.3, 6.954, 6.44], [0.012, 4.551, 2.981], [10.076, 4.011, 9.8], [3.203, 3.801, 3.282], [8.765, 9.792, 2.219], [7.932, 0.637, 4.096], [3.028, 8.868, 5.008], [8.145, 4.433, 3.381], [8.651, 6.5, 8.553], [7.391, 4.199, 0.541], [7.076, 7.158, 0.33], [8.227, 2.101, 1.917], [4.556, 9.56, 10.085], [10.231, 7.796, 6.492], [6.07, 2.259, 5.487], [5.341, 6.622, 9.106], [4.175, 6.938, 0.492]], "Zr": [[9.373, 4.083, 1.462], [5.857, 5.576, 0.303], [1.419, 7.829, 1.265], [10.106, 0.568, 1.784], [4.944, 5.465, 7.14], [3.863, 3.168, 9.069], [1.825, 5.241, 3.788], [0.473, 2.241, 9.758], [4.775, 8.49, 5.999], [7.083, 9.516, 3.568], [3.105, 6.968, 9.368], [2.613, 0.531, 7.417], [5.733, 0.671, 6.698], [8.335, 7.833, 7.092], [10.397, 6.032, 9.51], [9.841, 4.552, 4.985], [4.481, 7.694, 2.388], [6.51, 2.338, 0.746], [3.532, 2.668, 1.615], [6.791, 6.057, 4.175], [7.388, 2.503, 3.901], [1.645, 4.525, 7.02], [4.294, 3.008, 4.866], [6.129, 8.513, 9.763], [8.306, 0.152, 9.029], [2.049, 10.69, 4.174], [3.144, 10.455, 0.487], [8.755, 7.998, 1.081], [0.489, 9.628, 9.391], [9.802, 7.853, 4.298], [1.546, 7.785, 6.238]]}}, "run_times": ["melt and quench on the learned potential PET-MAD-S 1.6 (with VASP's single points, to correct its pressure), 6 runs (98 to 103 atoms): 3,134 to 9,835 s each on 4 vCPUs (AMD EPYC, Intel Xeon).", "r²SCAN+rVV10 relaxation in VASP, 6 runs (98 to 103 atoms): 296 to 1,235 s each on 16 vCPUs (AMD EPYC, Intel Xeon).", "r²SCAN response to a field in VASP, 4 runs (98 to 103 atoms): 1,962 to 3,588 s each on 16 vCPUs (AMD EPYC, Intel Xeon).", "r²SCAN+rVV10 force constants in VASP, 4 runs (98 to 103 atoms): 579 to 871 s each on 16 vCPUs (AMD EPYC).", "r²SCAN+rVV10 elastic constants in VASP, with no result: 964 s on 16 vCPUs (AMD EPYC).", "HSE06 levels in VASP, 4 runs (98 to 103 atoms): 255 to 598 s each on 16 vCPUs (AMD EPYC).", "r²SCAN optical spectrum in VASP, 4 runs (98 to 103 atoms): 699 to 2,166 s each on 16 vCPUs (AMD EPYC, Intel Xeon).", "r²SCAN+rVV10 elastic constants in VASP, 5 runs (98 to 100 atoms): 1,048 to 1,892 s each on 16 vCPUs (AMD EPYC)."]}